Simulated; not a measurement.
{"formula": "ScNiAl2", "space_group": "Cmcm", "property": "electric field gradients and quadrupole couplings", "method": {"name": "r²SCAN", "program": "our DFT code", "known_error": "In our tests on 74 crystals, 83 quadrupole couplings of various elements lay typically 10% from the measured ones, and within 25% four times in five, though small ones can be far off."}, "notes": ["The gradients are for atoms at rest. Vzz is the tensor's principal value of largest size. A coupling is the size of eQVzz/h, for the isotope's tabulated quadrupole moment Q (Stone, IAEA, INDC(NDS)-0833, 2021).", "The gradient at Ni is less sure than the known error says. In our repeats of gradients over 0.3 × 10²¹ V/m² that passed our other checks, our DFT code's and VASP's sizes differed by over a quarter at 17 of 48 sites of Ni and 12 of 44 of Ir, against 4% of all others."], "caution": "Some of these results are doubtful; see the notes after them.", "values": {"sites": {"Sc": {"Vzz_1e21_V_per_m2": -3.37, "asymmetry": 0.74, "isotope": "45Sc", "quadrupole_coupling_size_MHz": 17.9, "highest_NQR_line_MHz": 3.62}, "Ni": {"Vzz_1e21_V_per_m2": 2.5, "asymmetry": 0.36, "isotope": "61Ni", "quadrupole_coupling_size_MHz": 9.8, "highest_NQR_line_MHz": 5.0}, "Al": {"Vzz_1e21_V_per_m2": 1.75, "asymmetry": 0.13, "Vzz_axis": "along b", "isotope": "27Al", "quadrupole_coupling_size_MHz": 6.19, "highest_NQR_line_MHz": 1.85}}}, "structure": {"cell": {"a": 3.996, "b": 9.475, "c": 6.663}, "sites": [["Sc", "4c", 0, 0.0664, 0.25], ["Ni", "4c", 0, 0.7896, 0.25], ["Al", "8f", 0, 0.3519, 0.0515]], "relaxed_in": "r²SCAN", "starting_structure": "a calculated one from the Materials Project"}, "ground_state": {"method": "r²SCAN", "program": "our DFT code", "energy_above_hull_meV_per_atom": 0, "magnetic_order": "none"}, "notes_on_the_results": {"notes": ["By Löwdin's projections, Al's p orbital along the axis of Vzz holds 0.79 electrons, and the two across it 0.87 each on average. These counts move charge from anions to cations, so they compare only between sites with like neighbours, and to about 0.03 electron. So small an imbalance says little about the gradient.", "At Sc and Ni, a coarser mesh of k-points may change the gradient by up to a quarter, or by 0.04 × 10²¹ V/m² where it is small."]}, "run_times": {"this_property": ["Our DFT code, r²SCAN single point with electric field gradients, 2 runs (8 atoms): 6 s (1,470 k-points) and 14 s (3,240 k-points) on 16 vCPUs (AMD EPYC).", "Our DFT code, r²SCAN single point (8 atoms, 800 k-points): 16 s on 4 vCPUs (AMD EPYC).", "Together these used 6.4 vCPU-minutes."]}}